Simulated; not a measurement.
{"formula": "Ac3RhSe2", "space_group": "Immm", "property": "band gap", "method": {"name": "HSE06, without phonons or spin–orbit coupling", "program": "dft", "known_error": "In our tests HSE06 closed several narrow gaps, of up to 0.3 eV, and an optical one of 0.75 eV. A zero can also be false where the real crystal has a lower symmetry."}, "notes": ["The calculation keeps the crystal's symmetry, so it could miss a gap that needs orbitals or charges to order, or atoms to pair."], "values": {"band_gap_eV": 0.0, "band_gap_with_spin_orbit_eV": null}, "structure": {"cell": {"a": 4.264, "b": 6.306, "c": 13.887}, "sites": [["Rh", "2a", 0, 0, 0], ["Ac", "2d", 0.5, 0, 0.5], ["Ac", "4j", 0.5, 0, 0.1476], ["Se", "4i", 0, 0, 0.3263]], "relaxed_in": "r²SCAN+rVV10", "starting_structure": "a calculated one from the Alexandria database"}, "ground_state": {"method": "r²SCAN+rVV10", "program": "dft", "energy_above_hull_meV_per_atom": 13, "band_gap_eV": 0.0, "band_gap_with_spin_orbit_eV": 0.0, "magnetic_order": "none"}, "notes_on_the_results": {"notes": ["HSE06 with spin–orbit coupling wasn't run, since so plain a metal would have no gap with it either."]}, "run_times": {"this_property": ["HSE06 single point with band energies (6 atoms, 135 k-points, bands at 13 k-points): 39 s on 32 vCPUs (Intel Xeon).", "HSE06 single point (6 atoms, 135 k-points): 57 s on 16 vCPUs (Intel Xeon).", "Together these used 36 vCPU-minutes."]}}